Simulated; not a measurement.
{"formula": "AgGaCr2O8", "space_group": "P-3", "property": "Bader charges", "method": {"name": "r²SCAN, with Bader's analysis of the density", "program": "our DFT code", "known_error": "In our tests on over 100 crystals, our DFT code's and VASP's mean charges of an element differed by 0.01 e in the median, and by about 0.3 e at most, in perchlorates, where our DFT code's match a calculation with all the electrons."}, "notes": ["Sites are numbered by element in the order of the structure's list, and are given only where an element's atoms differ by 0.05 e or more.", "A Bader charge is not an oxidation state: in a salt it's usually smaller, and in an alloy it also counts how the atoms share the space.", "Our own script averages the atoms' charges, and gives any maximum of the density on a bond between two like atoms of a non-metal or metalloid to those atoms.", "The remaining notes are on the crystal's structure and ground state.", "The gap in r²SCAN is typically 20 to 30% too narrow, by our tests."], "structure": {"cell": {"a": 5.405, "c": 6.358}, "sites": [["Ag", "1a", 0, 0, 0], ["Ga", "1b", 0, 0, 0.5], ["Cr", "2d", "1/3", "2/3", 0.2324], ["O", "2d", "1/3", "2/3", 0.9832], ["O", "6g", 0.1434, 0.33, 0.3134]], "relaxed_in": "r²SCAN", "starting_structure": "a calculated one from the Alexandria database"}, "values": {"mean_charges_e": {"Ag": 0.82, "Ga": 2.12, "Cr": 2.23, "O": -0.92}, "charges_of_unlike_sites_e": {"O1": -0.74, "O2": -0.99}, "mean_basin_volumes_Å3": {"Ag": 17.6, "Ga": 6.7, "Cr": 7.1, "O": 15.0}}, "ground_state": {"method": "r²SCAN", "program": "our DFT code", "energy_above_hull_meV_per_atom": 22, "magnetic_order": "none"}, "run_times": {"this_property": ["Our DFT code, r²SCAN single point with Bader charges (12 atoms, 294 k-points): 17 s on 4 vCPUs (AMD EPYC)."]}}